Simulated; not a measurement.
{"subject": "A step of wet etching: the Ge–Si bond of GeHF₂–SiH₃, attacked in water by water, with 3 further water molecules", "context": "The cluster is a free molecule that stands for one site of SiGe, with no lattice to hold it. The etchant is met in rinses and every aqueous bath. Clusters and etchants are crossed systematically, so this needn't be a workable etch, and one step's rate isn't a film's etch rate.", "cluster_smiles": "[F][GeH:1]([F])[SiH3:2]", "etchant_smiles": "[OH2:3]", "numbered_atoms": "1 is the centre, 2 leaves it, and 3 or an atom like it attacks. Protons on N, O, S and halogens are free to move, so the names are of the starting forms.", "total_charge": 0, "method": {"search": "A learned potential (OrbMol-v2), with a correction for the solvent that we fitted to DFT, searched at random for the complexes, intermediates and saddles, with protons passing directly or by way of the other molecules. It kept only paths on which the named etchant breaks the named bond, though a water may bind the centre too, and which leave the cluster's other bonds whole. So an attack by another of the molecules, on another bond or on a capping group may be faster. Most of that search ran on a quicker network that we taught to copy the potential, which then refined the lowest. All structures are closed shells, so no path by way of radicals, or of the solid's own electrons and holes, was searched.", "structures_and_vibrations": "B3LYP-D4 in PySCF, in a C-PCM continuum of water with SMD's radii (but at least 2 Å for metals), then converged the lowest candidates, followed each saddle downhill to both its ends by relaxations in short steps, and gave the vibrations, by differences of its forces. Its basis is def2-SVP on H to F, and def2-TZVP on heavier atoms without the main groups' f functions, with diffuse functions on N, chalcogens and halogens. Every structure, vibration and energy here is from DFT or beyond. ", "energies": "Final energies are single points by PySCF, in the def2-TZVPD basis with density fitting, in SMD's continuum of water at 25 °C, with SMD18's radii for Br and I and at least 2 Å for each metal. Elements past Kr have def2's scalar-relativistic core potentials, and there is no other relativity, no spin–orbit coupling and no counterpoise correction. The second continuum is C-PCM, with 1.2 times the van der Waals radii (1.32 Å for H, and at least 2.4 Å for metals) and no surface tensions. The values in a vacuum are on the same structures. There most ions with two or more negative charges don't bind their last electrons, which only the basis holds in. CCSD(T) is a composite estimate of its basis limit in a vacuum, with ωB97M-V's solvation energy added: Hartree–Fock in quadruple zeta, MP2's correlation extrapolated from triple and quadruple zeta (both by PySCF), and Psi4's DLPNO-CCSD(T) less its local MP2 in triple zeta, with its normal cut-offs, but for a tight one on pairs and looser ones on triples. The bases are jun-cc-pV(n+d)Z for H, B to F and Al to Cl, cc-pwCVnZ for the d block, and aug-cc-pwCVnZ less its highest diffuse shell for the heavier p block, with core potentials from Cu on. The d block's outer cores and the heavier p block's d shells are correlated, and other cores are frozen. On 14 small reactions of ours, the local approximation was 0.014 eV (0.6% of their mean size) from canonical CCSD(T) on average, and at most 0.04 eV (3%), and bound every complex a little too weakly. ωB97M-V was repeated in def2-QZVPPD, as a check of the basis. Psi4 repeated ωB97M-V as a second code, with PCMSolver's IEF-PCM on the same spheres, in the median of five tilings. It began from PySCF's orbitals in a small basis, and took from PySCF SMD's surface tensions and any core potentials' integrals.", "charges_and_bond_orders": "Charges, Wiberg's bond orders (both in intrinsic atomic orbitals) and frontier levels are ωB97M-V's in SMD. Atoms are numbered by their lines in that point's own structure, and angles are in degrees.", "free_energies": "A free energy adds to each method's energy the zero-point and thermal terms of a rigid rotor and harmonic oscillator, with Grimme's free-rotor entropy for soft modes, at 1 mol/L. Each state is the lowest arrangement that was found for it, with no symmetry number or entropy of conformers, so values are for one bond. Changes of conformer and of hydrogen bonds, the moves of protons away from an intermediate's centre or within the reactants' and products' complexes, and a metal's uptake of water are all taken to be fast.", "barriers_and_rates": "The barrier is the largest rise in free energy along the path, from the separate reactants, their complex, or any intermediate that is reached before that rise's top. B3LYP-D4, with estimated thermal terms, judges which minima off the path are so reached. But where such a minimum seemed deep enough to raise the barrier, and its way in lay within about 30 kJ/mol of that top, ωB97M-V at 25 °C settles it for all methods. Every method's barrier is along the path that is lowest by ωB97M-V, which needn't be its own lowest. Rates are Eyring's, with no tunnelling or recrossing. The continuum is that of pure water at 25 °C at every temperature, which is a rough stand-in for a hot or concentrated bath, and its own entropy is counted in the energy. Bringing molecules together costs a gas's entropy here, so a barrier from the separate reactants probably grows too fast with temperature, by roughly 15 kJ/mol in 100 K, and these rates give no reliable activation energy."}, "known_errors": "These calculations missed their check against measurements, in every method. On 31 measured rates of molecules in water, ωB97M-V's barriers are 13 kJ/mol (17%) off on average, which is over a hundredfold in rate. It orders 49 of 53 clearly different pairs of molecules' rates rightly, but its differences are about as far off as the measured ones are large. Against 19 etch rates of Si, Ge and their compounds, each taken as one site's barrier, it's 27 kJ/mol (30%) off, and orders only 16 of 21 clear pairs rightly, so it doesn't predict selectivities. Its 22 activation energies are 30 kJ/mol (51%) too low on average. No molecule tested an oxidation, fluoride's attack on Si, or any bond of Si or Ge but Si–O, and nothing tested HfO₂, ZrO₂, a low-k film or any III–V compound but AlN. For bonds of Ge, ωB97M-V rightly makes SiGe slower than Si in TMAH, but with a barrier 40 kJ/mol (46%) too high. That of Ge in H₂O₂ is 57 (83%) too high, which wrongly makes it slower than Si there, though it really etches far faster. In our own tests, three new searches in place of the one, with an earlier and less thorough way of following them up, moved 102 barriers by 4 kJ/mol (6%) on average, 13 of them by over 10, and by at most 26. Converging and vibrating the structures again in a triple-zeta basis on every atom moved 21 smaller cases' barriers by 1.2 kJ/mol (1.4%) on average, and by at most 4. The forces leave out the grid's response. Adding it, on a finer grid, moved 34 structures' free energies by 0.3 kJ/mol on average (0.4% of a typical barrier), and by at most 3.", "separate_reactants": {"about": "The zero of every level is the cluster alone at 1 mol/L, and the etchant together with its waters at 13.8 mol/L, which is pure water's 55.3 shared among such clusters, each in the continuum.", "cluster": {"centre": "Ge2", "centre's_charge": 1.15, "centre's_neighbours": [{"atoms": "Ge2–Si4", "group": "SiH₃, which leaves", "length_ang": 2.399, "bond_order": 0.94, "charge": 0.45}, {"atoms": "Ge2–F1", "group": "F", "length_ang": 1.792, "bond_order": 0.61, "charge": -0.59, "hydrogen_bonds_accepted": 0, "angle_from_the_leaving_atom": 108}, {"atoms": "Ge2–F3", "group": "F", "length_ang": 1.792, "bond_order": 0.61, "charge": -0.59, "hydrogen_bonds_accepted": 0, "angle_from_the_leaving_atom": 108}, {"atoms": "Ge2–H5", "group": "H", "length_ang": 1.532, "bond_order": 0.91, "charge": -0.08, "angle_from_the_leaving_atom": 128}], "highest_filled_eV": -10.631, "lowest_empty_eV": 1.048}, "etchant_with_its_waters": {"molecules": "4 H₂O", "highest_filled_eV": -11.552}}, "mechanism": "associative: the centre takes a new group, and the bond breaks afterwards", "lowest_path_found": [{"point": "the reactants' complex", "molecules": "GeSiH₄F₂ + 4 H₂O", "free_energy_at_25_C_kJ_per_mol": {"ωB97M-V": 15.3, "PBE0-D3(BJ)": 17.5, "r²SCAN-D4": 13.7, "LC-ωPBE-D3(BJ)": 17.4, "CCSD(T)": 21.4, "ωB97M-V in C-PCM": 13.6}, "energy_without_thermal_terms_by_ωB97M-V_kJ_per_mol": -28.7, "centre": "Ge2", "centre's_charge": 1.11, "centre's_neighbours": [{"atoms": "Ge2–Si4", "group": "SiH₃, which leaves", "length_ang": 2.391, "bond_order": 0.94, "charge": 0.45}, {"atoms": "Ge2–F1", "group": "F", "length_ang": 1.825, "bond_order": 0.56, "charge": -0.62, "hydrogen_bonds_accepted": 0, "angle_from_the_leaving_atom": 104}, {"atoms": "Ge2–F3", "group": "F", "length_ang": 1.792, "bond_order": 0.6, "charge": -0.59, "hydrogen_bonds_accepted": 0, "angle_from_the_leaving_atom": 111}, {"atoms": "Ge2–H9", "group": "H", "length_ang": 1.528, "bond_order": 0.91, "charge": -0.09, "angle_from_the_leaving_atom": 131}]}, {"point": "saddle 1", "what": "Between the two ends of its descents, Ge2–O7 forms and H17 moves from O7 to O5.", "unstable_mode_per_cm": "98i", "that_mode_mostly_changes": ["Ge2–O7"], "free_energy_at_25_C_kJ_per_mol": {"ωB97M-V": 64.6, "PBE0-D3(BJ)": 64.8, "r²SCAN-D4": 59.3, "LC-ωPBE-D3(BJ)": 66.8, "CCSD(T)": 78.1, "ωB97M-V in C-PCM": 65.8}, "energy_without_thermal_terms_by_ωB97M-V_kJ_per_mol": 17.8, "centre": "Ge2", "centre's_charge": 1.11, "centre's_neighbours": [{"atoms": "Ge2–Si4", "group": "SiH₃, which leaves", "length_ang": 2.4, "bond_order": 0.94, "charge": 0.42}, {"atoms": "Ge2–F1", "group": "F", "length_ang": 1.866, "bond_order": 0.51, "charge": -0.6, "hydrogen_bonds_accepted": 1, "angle_from_the_leaving_atom": 110}, {"atoms": "Ge2–F3", "group": "F", "length_ang": 1.839, "bond_order": 0.55, "charge": -0.63, "hydrogen_bonds_accepted": 0, "angle_from_the_leaving_atom": 112}, {"atoms": "Ge2–O7", "group": "OH₂", "length_ang": 2.141, "bond_order": 0.35, "charge": -0.7, "hydrogen_bonds_accepted": 0, "angle_from_the_leaving_atom": 90}, {"atoms": "Ge2–H9", "group": "H", "length_ang": 1.551, "bond_order": 0.88, "charge": -0.13, "angle_from_the_leaving_atom": 119}], "other_changing_bonds": [{"atoms": "O5–H17", "length_ang": 1.583, "bond_order": 0.17}]}, {"point": "intermediate 1", "what": "an adduct", "molecules": "GeSiH₅OF₂⁻ + H₃O⁺ + 2 H₂O", "free_energy_at_25_C_kJ_per_mol": {"ωB97M-V": 33.9, "PBE0-D3(BJ)": 29.0, "r²SCAN-D4": 22.1, "LC-ωPBE-D3(BJ)": 30.7, "CCSD(T)": 48.5, "ωB97M-V in C-PCM": 39.8}, "energy_without_thermal_terms_by_ωB97M-V_kJ_per_mol": -17.7, "centre": "Ge2", "centre's_charge": 1.09, "centre's_neighbours": [{"atoms": "Ge2–Si4", "group": "SiH₃, which leaves", "length_ang": 2.389, "bond_order": 0.94, "charge": 0.4}, {"atoms": "Ge2–F1", "group": "F", "length_ang": 1.973, "bond_order": 0.38, "charge": -0.65, "hydrogen_bonds_accepted": 1, "angle_from_the_leaving_atom": 93}, {"atoms": "Ge2–F3", "group": "F", "length_ang": 1.933, "bond_order": 0.42, "charge": -0.69, "hydrogen_bonds_accepted": 0, "angle_from_the_leaving_atom": 91}, {"atoms": "Ge2–O6", "group": "OH", "length_ang": 1.856, "bond_order": 0.65, "charge": -0.81, "hydrogen_bonds_accepted": 1, "angle_from_the_leaving_atom": 116}, {"atoms": "Ge2–H9", "group": "H", "length_ang": 1.534, "bond_order": 0.9, "charge": -0.12, "angle_from_the_leaving_atom": 130}]}, {"point": "saddle 2", "what": "Between the two ends of its descents, Ge2–Si4 breaks and H15 moves from O6 to Si4.", "unstable_mode_per_cm": "48i", "that_mode_mostly_changes": ["Ge2–Si4"], "free_energy_at_25_C_kJ_per_mol": {"ωB97M-V": 165.8, "PBE0-D3(BJ)": 157.6, "r²SCAN-D4": 150.5, "LC-ωPBE-D3(BJ)": 172.8, "CCSD(T)": 178.1, "ωB97M-V in C-PCM": 177.3}, "energy_without_thermal_terms_by_ωB97M-V_kJ_per_mol": 129.7, "centre": "Ge2", "centre's_charge": 1.6, "centre's_neighbours": [{"atoms": "Ge2–Si4", "group": "SiH₃, which leaves", "length_ang": 3.522, "bond_order": 0.07, "charge": -0.21}, {"atoms": "Ge2–F1", "group": "F", "length_ang": 1.762, "bond_order": 0.64, "charge": -0.57, "hydrogen_bonds_accepted": 0, "angle_from_the_leaving_atom": 167}, {"atoms": "Ge2–F3", "group": "F", "length_ang": 1.771, "bond_order": 0.61, "charge": -0.56, "hydrogen_bonds_accepted": 1, "angle_from_the_leaving_atom": 94}, {"atoms": "Ge2–O8", "group": "OH", "length_ang": 1.771, "bond_order": 0.8, "charge": -0.82, "hydrogen_bonds_accepted": 1, "angle_from_the_leaving_atom": 77}, {"atoms": "Ge2–H9", "group": "H", "length_ang": 1.514, "bond_order": 0.88, "charge": -0.05, "angle_from_the_leaving_atom": 63}], "other_changing_bonds": [{"atoms": "Si4–H15", "length_ang": 2.133, "bond_order": 0.29}, {"atoms": "O6–H15", "length_ang": 1.07, "bond_order": 0.59}], "other_imaginary_modes_counted_as_real_per_cm": ["9i"]}, {"point": "the products' complex", "molecules": "GeH₄O₂F₂ + SiH₄ + 2 H₂O", "free_energy_at_25_C_kJ_per_mol": {"ωB97M-V": -5.6, "PBE0-D3(BJ)": 9.5, "r²SCAN-D4": -7.7, "LC-ωPBE-D3(BJ)": 1.2, "CCSD(T)": 8.7, "ωB97M-V in C-PCM": -1.1}, "energy_without_thermal_terms_by_ωB97M-V_kJ_per_mol": -49.0, "centre": "Ge2", "centre's_charge": 1.57, "centre's_neighbours": [{"atoms": "Ge2–Si4", "group": "SiH₄, which leaves", "length_ang": 4.516, "bond_order": 0, "charge": 0.58}, {"atoms": "Ge2–F1", "group": "F", "length_ang": 1.779, "bond_order": 0.6, "charge": -0.58, "hydrogen_bonds_accepted": 0}, {"atoms": "Ge2–F3", "group": "F", "length_ang": 1.838, "bond_order": 0.52, "charge": -0.64, "hydrogen_bonds_accepted": 0}, {"atoms": "Ge2–O7", "group": "OH", "length_ang": 1.795, "bond_order": 0.74, "charge": -0.84, "hydrogen_bonds_accepted": 1}, {"atoms": "Ge2–O8", "group": "OH₂", "length_ang": 2.087, "bond_order": 0.36, "charge": -0.7, "hydrogen_bonds_accepted": 0}, {"atoms": "Ge2–H9", "group": "H", "length_ang": 1.518, "bond_order": 0.87, "charge": -0.1}]}], "barrier": {"at_25_C_kJ_per_mol": {"ωB97M-V": 165.8, "PBE0-D3(BJ)": 157.6, "r²SCAN-D4": 150.5, "LC-ωPBE-D3(BJ)": 172.8, "CCSD(T)": 178.1, "ωB97M-V in C-PCM": 177.3}, "range_over_the_methods_kJ_per_mol": 27.6, "that_range_as_percent_of_ωB97M-V's_barrier": 17, "by_ωB97M-V_it_runs": "from the separate reactants to saddle 2", "its_parts_by_ωB97M-V_kJ_per_mol": {"energy_in_a_vacuum": 141.0, "the_continuum": -11.3, "zero_point_energy": -5.0, "thermal_enthalpy": 0.0, "minus_T_times_entropy": 41.0}, "the_same_rise_by_the_structures'_B3LYP-D4_kJ_per_mol": 184.6, "the_same_rise_in_repeats_kJ_per_mol": {"ωB97M-V/def2-QZVPPD": 165.7, "ωB97M-V by Psi4": 166.0}}, "rates": [{"celsius": 25, "barrier_by_ωB97M-V_kJ_per_mol": 165.8, "log10_of_the_rate_per_second_in_pure_water": {"ωB97M-V": -16.2, "PBE0-D3(BJ)": -14.8, "r²SCAN-D4": -13.6, "LC-ωPBE-D3(BJ)": -17.5, "CCSD(T)": -18.4, "ωB97M-V in C-PCM": -18.3}}, {"celsius": 80, "barrier_by_ωB97M-V_kJ_per_mol": 174.0, "log10_of_the_rate_per_second_in_pure_water": {"ωB97M-V": -12.9, "PBE0-D3(BJ)": -11.7, "r²SCAN-D4": -10.6, "LC-ωPBE-D3(BJ)": -13.9, "CCSD(T)": -14.7, "ωB97M-V in C-PCM": -14.6}}, {"celsius": 160, "barrier_by_ωB97M-V_kJ_per_mol": 186.1, "log10_of_the_rate_per_second_in_pure_water": {"ωB97M-V": -9.5, "PBE0-D3(BJ)": -8.5, "r²SCAN-D4": -7.6, "LC-ωPBE-D3(BJ)": -10.3, "CCSD(T)": -11.0, "ωB97M-V in C-PCM": -10.9}}], "another_path": {"mechanism": "associative: the centre takes a new group, and the bond breaks afterwards", "points": ["the reactants' complex", {"point": "held point 1", "what": "No lower saddle was found for this part, in which Ge2–O5 forms. In its place this is the structure relaxed with Ge2–O5 held apart, from which DFT falls to the bonded side when it's let go.", "force_left_on_that_bond_eV_per_ang": 0.09, "free_energy_at_25_C_kJ_per_mol": {"ωB97M-V": 18.0, "PBE0-D3(BJ)": 24.4, "r²SCAN-D4": 20.0, "LC-ωPBE-D3(BJ)": 21.2, "CCSD(T)": 22.9, "ωB97M-V in C-PCM": 17.8}, "energy_without_thermal_terms_by_ωB97M-V_kJ_per_mol": -22.1, "centre": "Ge2", "centre's_charge": 1.1, "centre's_neighbours": [{"atoms": "Ge2–Si4", "group": "SiH₃, which leaves", "length_ang": 2.392, "bond_order": 0.94, "charge": 0.46}, {"atoms": "Ge2–F1", "group": "F", "length_ang": 1.81, "bond_order": 0.58, "charge": -0.61, "hydrogen_bonds_accepted": 0, "angle_from_the_leaving_atom": 106}, {"atoms": "Ge2–F3", "group": "F", "length_ang": 1.808, "bond_order": 0.59, "charge": -0.58, "hydrogen_bonds_accepted": 1, "angle_from_the_leaving_atom": 110}, {"atoms": "Ge2–O5", "group": "OH₂", "length_ang": 3.457, "bond_order": 0, "charge": -0.83, "hydrogen_bonds_accepted": 0, "angle_from_the_leaving_atom": 69}, {"atoms": "Ge2–H9", "group": "H", "length_ang": 1.527, "bond_order": 0.91, "charge": -0.08, "angle_from_the_leaving_atom": 132}]}, {"point": "intermediate 2", "what": "an adduct", "molecules": "GeSiH₆OF₂ + 3 H₂O", "free_energy_at_25_C_kJ_per_mol": {"ωB97M-V": 15.6, "PBE0-D3(BJ)": 18.7, "r²SCAN-D4": 13.0, "LC-ωPBE-D3(BJ)": 20.2, "CCSD(T)": 23.7, "ωB97M-V in C-PCM": 13.9}, "energy_without_thermal_terms_by_ωB97M-V_kJ_per_mol": -33.0, "centre": "Ge2", "centre's_charge": 1.09, "centre's_neighbours": [{"atoms": "Ge2–Si4", "group": "SiH₃, which leaves", "length_ang": 2.39, "bond_order": 0.94, "charge": 0.45}, {"atoms": "Ge2–F1", "group": "F", "length_ang": 1.855, "bond_order": 0.51, "charge": -0.65, "hydrogen_bonds_accepted": 0, "angle_from_the_leaving_atom": 100}, {"atoms": "Ge2–F3", "group": "F", "length_ang": 1.815, "bond_order": 0.57, "charge": -0.58, "hydrogen_bonds_accepted": 1, "angle_from_the_leaving_atom": 114}, {"atoms": "Ge2–O8", "group": "OH₂", "length_ang": 2.275, "bond_order": 0.27, "charge": -0.74, "hydrogen_bonds_accepted": 0, "angle_from_the_leaving_atom": 84}, {"atoms": "Ge2–H9", "group": "H", "length_ang": 1.528, "bond_order": 0.91, "charge": -0.09, "angle_from_the_leaving_atom": 133}]}, {"point": "saddle 3", "what": "Between the two ends of its descents, Ge2–Si4 breaks and H19 moves from O8 to Si4.", "unstable_mode_per_cm": "104i", "that_mode_mostly_changes": ["Ge2–Si4", "Si4–H19"], "free_energy_at_25_C_kJ_per_mol": {"ωB97M-V": 175.3, "PBE0-D3(BJ)": 166.6, "r²SCAN-D4": 162.3, "LC-ωPBE-D3(BJ)": 185.4, "CCSD(T)": 187.4, "ωB97M-V in C-PCM": 190.0}, "energy_without_thermal_terms_by_ωB97M-V_kJ_per_mol": 133.0, "centre": "Ge2", "centre's_charge": 1.57, "centre's_neighbours": [{"atoms": "Ge2–Si4", "group": "SiH₃, which leaves", "length_ang": 3.511, "bond_order": 0.12, "charge": -0.24}, {"atoms": "Ge2–F1", "group": "F", "length_ang": 1.769, "bond_order": 0.63, "charge": -0.58, "hydrogen_bonds_accepted": 0, "angle_from_the_leaving_atom": 167}, {"atoms": "Ge2–F3", "group": "F", "length_ang": 1.779, "bond_order": 0.6, "charge": -0.56, "hydrogen_bonds_accepted": 1, "angle_from_the_leaving_atom": 83}, {"atoms": "Ge2–O8", "group": "OH", "length_ang": 1.78, "bond_order": 0.78, "charge": -0.83, "hydrogen_bonds_accepted": 1, "angle_from_the_leaving_atom": 67}, {"atoms": "Ge2–H9", "group": "H", "length_ang": 1.514, "bond_order": 0.89, "charge": -0.05, "angle_from_the_leaving_atom": 83}], "other_changing_bonds": [{"atoms": "Si4–H19", "length_ang": 2.319, "bond_order": 0.16}]}, "the products' complex"], "barrier_at_25_C_kJ_per_mol": {"ωB97M-V": 175.3, "PBE0-D3(BJ)": 166.6, "r²SCAN-D4": 162.3, "LC-ωPBE-D3(BJ)": 185.4, "CCSD(T)": 187.4, "ωB97M-V in C-PCM": 190.0}}, "net_reaction": {"about": "That bond's reaction with the neutral reagent, between separate molecules in the continuum with no explicit water, each at 1 mol/L but for water, which is pure. Against eight measured equilibria, ωB97M-V's net reactions are 28 kJ/mol (109%) too favourable for the four in which HF replaces a borate's OH, and 6 (47%) off on average for the rest.", "smiles": "O + [F][GeH]([F])[SiH3] >> [OH][GeH]([F])[F] + [SiH4]", "free_energy_at_25_C_kJ_per_mol": {"ωB97M-V": -33.4, "PBE0-D3(BJ)": -20.8, "r²SCAN-D4": -32.7, "LC-ωPBE-D3(BJ)": -27.2, "CCSD(T)": -30.5, "ωB97M-V in C-PCM": -31.9}, "energy_without_thermal_terms_by_ωB97M-V_kJ_per_mol": -16.5}, "other_saddles_or_held_points": {"about": "These are the structures' own B3LYP-D4 energies, with no thermal terms, above the reactants' complex. None is on the paths above.", "list": [{"between": ["the products' complex", "an intermediate with the bond broken and a new group on the centre"], "is_a_saddle": true, "energy_kJ_per_mol": 180.2, "changing_bonds_ang": ["Si–H 2.00", "O–H 1.14", "O–H 1.29", "O–H 1.12"]}, {"between": ["intermediate 1", "an intermediate with the bond broken and a new group on the centre"], "is_a_saddle": true, "energy_kJ_per_mol": 181.7, "changing_bonds_ang": ["Ge–Si 3.50"]}, {"between": ["intermediate 2", "an intermediate with the bond broken and a new group on the centre"], "is_a_saddle": true, "energy_kJ_per_mol": 182.0, "changing_bonds_ang": ["Ge–Si 3.51", "O–H 1.05", "O–H 1.47"]}]}, "starts_in_the_search": 7974, "series": ["Ge–SiH₃, with H or F on the centre, in which what changes is the number of F groups on the centre", "GeHF₂–SiH₃ with each etchant"], "structures_ang": {"the separate cluster": ["F -2.261 0.226 0.529", "Ge -0.647 0.895 0.132", "F -0.197 1.539 1.743", "Si 0.812 -0.946 -0.356", "H -0.934 2.135 -0.721", "H 2.183 -0.404 -0.483", "H 0.347 -1.556 -1.623", "H 0.698 -1.888 0.780"], "the reactants' complex": ["F -2.002 -2.037 2.569", "Ge -1.284 -0.650 1.625", "F -0.712 -1.666 0.264", "Si 0.543 0.097 2.973", "O 2.099 0.445 -0.899", "O 0.851 -0.816 -2.985", "O -0.310 1.120 0.074", "O -1.522 0.421 -2.320", "H -2.555 0.069 1.174", "H 1.786 -0.175 2.215", "H 0.373 1.549 3.209", "H 0.537 -0.646 4.255", "H 0.624 0.941 -0.227", "H 2.509 -0.222 -0.327", "H 1.751 -0.057 -1.679", "H 1.127 -0.524 -3.867", "H -1.204 0.717 -1.434", "H -0.338 2.048 0.353", "H -0.038 -0.408 -2.842", "H -2.235 -0.207 -2.132"], "saddle 1": ["F -1.598 -1.282 -1.219", "Ge -0.129 -0.600 -2.147", "F 1.300 -1.408 -2.975", "Si 0.462 1.548 -1.253", "O -0.016 -1.058 1.870", "O -2.576 -0.305 1.125", "O 0.873 -1.564 -0.518", "O 1.557 1.127 2.541", "H -0.952 -0.674 -3.459", "H 1.884 1.525 -0.840", "H -0.413 1.822 -0.089", "H 0.246 2.569 -2.308", "H -2.679 0.657 1.063", "H 0.513 -0.267 2.131", "H 1.000 -2.520 -0.635", "H -2.331 -0.591 0.220", "H 0.488 -1.421 0.414", "H 1.054 1.954 2.475", "H -0.935 -0.729 1.733", "H 2.254 1.217 1.871"], "intermediate 1": ["F 1.839 -1.096 -1.020", "Ge 1.181 0.684 -1.561", "F 0.614 2.498 -1.911", "Si -1.019 -0.119 -2.034", "O 0.296 -0.103 1.988", "O 1.511 1.202 0.191", "O 0.637 -2.387 0.902", "O -2.232 0.502 1.985", "H 2.399 0.831 -2.481", "H -1.967 0.569 -1.121", "H -1.370 0.229 -3.436", "H -1.137 -1.586 -1.849", "H -0.690 0.145 1.981", "H 0.388 -1.071 1.645", "H 1.324 2.153 0.267", "H 0.781 0.477 1.273", "H 1.262 -2.962 1.371", "H 1.141 -2.007 0.133", "H -2.519 0.795 1.104", "H -2.439 1.245 2.575"], "saddle 2": ["F -3.292 -0.961 -1.479", "Ge -1.660 -0.316 -1.315", "F -1.892 0.627 0.166", "Si 1.707 0.643 -1.690", "O -0.134 -2.143 1.789", "O 1.275 -0.004 1.403", "O -0.319 1.913 2.121", "O -0.774 -1.795 -0.912", "H -1.320 0.566 -2.497", "H 1.197 1.995 -2.148", "H 3.200 0.875 -1.793", "H 1.482 -0.147 -2.966", "H 0.735 -0.853 1.593", "H -0.843 -2.004 2.437", "H 1.332 0.111 0.341", "H 0.709 0.779 1.729", "H -0.579 -2.165 0.913", "H 0.008 2.800 1.899", "H 0.183 -1.647 -1.054", "H -1.015 1.725 1.464"], "the products' complex": ["F 0.986 0.599 0.924", "Ge -0.587 1.350 1.280", "F -0.020 1.863 2.952", "Si 2.506 0.935 -1.983", "O -0.590 -1.827 -1.134", "O -1.140 -2.522 1.422", "O -1.750 0.143 1.924", "O -1.209 0.639 -0.581", "H -0.885 2.744 0.758", "H 2.173 -0.496 -1.782", "H 3.228 1.086 -3.273", "H 1.261 1.740 -2.033", "H -0.742 -2.217 -0.234", "H 0.365 -1.903 -1.291", "H -1.945 -3.051 1.525", "H -1.405 -1.600 1.650", "H -1.785 0.210 2.893", "H 3.377 1.415 -0.884", "H -0.892 1.205 -1.304", "H -0.945 -0.313 -0.828"], "held point 1": ["F 2.450 0.899 1.811", "Ge 1.280 0.311 0.562", "F 2.494 0.134 -0.767", "Si 0.565 -1.846 1.307", "O -1.427 0.567 2.697", "O -2.428 0.762 0.112", "O -0.463 -0.407 -1.442", "O 1.227 0.824 -3.212", "H 0.503 1.580 0.219", "H -0.888 -1.990 1.085", "H 0.914 -1.974 2.740", "H 1.320 -2.834 0.500", "H -1.787 0.337 -0.504", "H -1.792 0.647 1.784", "H -0.615 -1.315 -1.748", "H -3.256 0.273 -0.009", "H 0.000 0.048 -2.187", "H 1.903 0.754 -2.512", "H -1.098 1.454 2.905", "H 1.099 1.777 -3.341"], "intermediate 2": ["F 1.728 -0.097 3.070", "Ge 1.206 0.384 1.356", "F 0.025 -0.993 1.303", "Si 0.194 2.501 1.809", "O 1.157 -1.386 -2.309", "O -2.134 0.336 -1.246", "O -1.075 -2.218 -0.887", "O 0.523 0.782 -0.777", "H 2.500 -0.023 0.652", "H -1.184 2.470 1.265", "H 0.996 3.542 1.123", "H 0.173 2.743 3.271", "H 1.951 -1.863 -2.023", "H 0.406 -1.871 -1.898", "H -2.709 0.569 -0.502", "H -1.982 -0.631 -1.157", "H -0.713 -1.954 -0.016", "H -1.477 -3.091 -0.758", "H -0.459 0.739 -0.912", "H 0.873 0.062 -1.363"], "saddle 3": ["F -0.567 -3.226 -1.405", "Ge -0.407 -1.497 -1.743", "F -1.815 -0.919 -0.821", "Si 0.444 1.909 -1.803", "O 0.847 1.752 1.903", "O -1.748 -1.359 1.963", "O 0.741 -0.803 1.763", "O 1.078 -1.133 -0.832", "H -0.597 -1.280 -3.230", "H -0.869 2.315 -2.453", "H 0.350 2.841 -0.592", "H 1.384 2.762 -2.639", "H 1.719 2.092 2.164", "H 0.694 2.110 1.004", "H -1.937 -2.278 2.213", "H -2.006 -1.288 1.024", "H 0.925 -1.009 0.792", "H 0.808 0.222 1.847", "H 1.204 -0.154 -1.067", "H -0.247 -1.056 1.912"]}, "run_times": ["search by a learned potential (OrbMol-v2) plus a model of solvation, 2 runs (12 to 20 atoms): 287 to 873 s each on 16 vCPUs (AMD EPYC).", "convergence of saddles, with the descents to their ends, by B3LYP-D4 in C-PCM water, in PySCF, 7 runs (20 atoms): 269 to 934 s each on 8 vCPUs (AMD EPYC, Intel Xeon).", "relaxation of the lowest candidates by B3LYP-D4 in C-PCM water, in PySCF, 4 runs (20 atoms): 218 to 306 s each on 8 vCPUs (AMD EPYC, Intel Xeon).", "vibrations by B3LYP-D4 in C-PCM water, in PySCF, 8 runs (20 atoms): 271 to 495 s each on 16 vCPUs (AMD EPYC, Intel Xeon).", "def2-TZVPD single points in PySCF, in four functionals in SMD water, and in ωB97M-V also in C-PCM and a vacuum, 17 runs (3 to 20 atoms): 18 to 462 s each on 4 vCPUs (AMD EPYC).", "search by a learned potential (OrbMol-v2) plus a model of solvation, 4 runs (3 to 8 atoms): 10 to 112 s each on 4 vCPUs (AMD EPYC).", "relaxation of the lowest candidates by B3LYP-D4 in C-PCM water, in PySCF, 5 runs (3 to 12 atoms): 15 to 133 s each on 4 vCPUs (AMD EPYC).", "vibrations by B3LYP-D4 in C-PCM water, in PySCF, 5 runs (3 to 12 atoms): 7 to 235 s each on 4 vCPUs (AMD EPYC, Intel Xeon).", "ωB97M-V/def2-QZVPPD single point in SMD water, in PySCF, 8 runs (20 atoms): 224 to 275 s each on 8 vCPUs (AMD EPYC, Intel Xeon).", "ωB97M-V/def2-QZVPPD single point in SMD water, in PySCF, 2 runs (8 to 12 atoms): 44 to 51 s each on 4 vCPUs (AMD EPYC, Intel Xeon)."]}